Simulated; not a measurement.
{"formula": "C32H22CuF2N6S4", "space_group": "C2/m", "property": "relaxed structure and formation energy", "method": {"name": "r²SCAN+rVV10", "program": "dft", "known_error": "On molecular and organic crystals with hydrogen in our tests, none with a Hubbard U, it put 14 formation energies 0.1 eV per atom below their measured enthalpies, and made volumes 5% too small, on average. Its competing phases and elements may have used any of our builds. Put on one zero, their energies agreed within 0.13 meV per atom in nine of ten, but about one magnetic run in fifty ended in another state."}, "notes": ["The hull is built from a list of measured and predicted phases of these elements, in the same method. Most of those were relaxed by a learned potential and then loosely by DFT, which in a few left the potential's cell as it was.", "In our tests the cohesive energies of 22 transition metals missed by 0.4 eV per atom on average, and a compound carries its elements' errors in proportion.", "The formation energy leaves out zero-point energy, which matters with so much hydrogen.", "The cohesive energy is relative to free atoms, and not to free molecules.", "An organic compound can lie far above the hull and still keep, since its bonds change only over high barriers.", "The groups are judged by their atoms' distances, and leave out bonds to metals.", "A label such as C1 counts that element's sites, in the structure's order.", "The formation energy is relative to fcc Cu, graphite, N₂ molecules, H₂ molecules, orthorhombic S₈ and F₂ molecules.", "Our list of phases has no other structure of this formula, so none was compared.", "Without a U, the gap in r²SCAN+rVV10 of a compound with moments on an open d shell can be several times too narrow.", "r²SCAN+rVV10 can choose the wrong magnetic order, or give one to a crystal that really has none."], "caution": "Some of these results are doubtful; see the notes after them.", "values": {"formation_energy_eV_per_atom": 0.018, "energy_above_hull_meV_per_atom": 310, "cohesive_energy_eV_per_atom": 5.13, "band_gap_eV": 0.89, "gap_is_direct": false, "least_direct_gap_eV": 1.07, "density_g_per_cm3": 1.51, "volume_Å3_per_atom": 11.84, "magnetic_order": "ferromagnetic", "kind_of_order_is_decided_in_this_method": false, "net_moment_μB_per_formula_unit": 1.0, "covalent_groups_of_non_metals_per_formula_unit": {"C12H11FN": 2, "C4N2S2": 2}, "dimensions_of_bonding": 0, "is_polar": false, "nearest_neighbours_Å": {"C–H": 1.08, "C–N": 1.16, "C–F": 1.35, "C–C": 1.38, "C–S": 1.73, "Cu–S": 2.27}, "neighbours": {"Cu": "4 S at 2.27 Å [CuS₄ square]", "C1": "2 H at 1.09 Å (108° apart), 1 N at 1.49 Å and 1 C at 1.50 Å (N–C–C 111°)", "C2": "3 C (2 at 1.40 and 1 at 1.50 Å)", "C3": "1 F at 1.35 Å and 2 C at 1.38 Å", "C4, C6, C9 and C10": "1 H at 1.08 to 1.09 Å and 2 C at 1.38 to 1.40 Å (C–C–C 118 to 121°)", "C5": "2 C at 1.38 and 1.41 Å (120° apart) and 1 S at 1.73 Å", "C7": "1 N at 1.16 Å and 1 C at 1.41 Å (N–C–C 179°)", "C8": "1 H at 1.08 Å, 1 N at 1.34 Å and 1 C at 1.38 Å (N–C–C 120°)", "N1": "3 C (2 at 1.34 and 1 at 1.49 Å)", "N2": "1 C at 1.16 Å", "H1, H2, H3, H4, H5 and H6": "1 C at 1.08 to 1.09 Å", "S": "1 C at 1.73 Å and 1 Cu at 2.27 Å (C–S–Cu 101°)", "F": "1 C at 1.35 Å"}, "lowest_mixture_of_other_formulas": [{"formula": "C", "share_of_atoms": 0.473}, {"formula": "(NH4)2S", "space_group": "Fm-3m", "share_of_atoms": 0.219, "formation_energy_eV_per_atom": -0.377, "structure_is_from": "OQMD"}, {"formula": "NH4F", "space_group": "P-43m", "share_of_atoms": 0.179, "formation_energy_eV_per_atom": -0.962, "structure_is_from": "our own calculations"}, {"formula": "(NH4)2S5", "space_group": "P2_1/c", "share_of_atoms": 0.075, "formation_energy_eV_per_atom": -0.3, "structure_is_from": "the Materials Project"}, {"formula": "CuS", "space_group": "R-3m", "share_of_atoms": 0.03, "formation_energy_eV_per_atom": -0.291, "structure_is_from": "our own calculations"}, {"formula": "C3H6N6", "space_group": "P2_1/c", "share_of_atoms": 0.025, "formation_energy_eV_per_atom": -0.23}], "energy_above_that_mixture_meV_per_atom": 310}, "structure": {"cell": {"a": 13.504, "b": 12.149, "c": 10.107, "beta": 106.94}, "sites": [["Cu", "2a", 0, 0, 0], ["C", "4i", 0.2161, 0, 0.3463], ["C", "4i", 0.2491, 0, 0.2166], ["C", "4i", 0.309, 0, 0.9784], ["C", "4i", 0.4808, 0, 0.6939], ["C", "8j", 0.0679, 0.0569, 0.7395], ["C", "8j", 0.0631, 0.4012, 0.3637], ["C", "8j", 0.1075, 0.1141, 0.6449], ["C", "8j", 0.1504, 0.4034, 0.4758], ["C", "8j", 0.2043, 0.4, 0.9635], ["C", "8j", 0.2348, 0.4008, 0.8436], ["N", "4i", 0.3077, 0, 0.4711], ["N", "8j", 0.1408, 0.1615, 0.5676], ["H", "4i", 0.4521, 0, 0.2162], ["H", "8j", 0.0314, 0.3223, 0.3218], ["H", "8j", 0.1707, 0.0727, 0.353], ["H", "8j", 0.188, 0.3296, 0.5251], ["H", "8j", 0.1907, 0.3238, 1.0112], ["H", "8j", 0.247, 0.3234, 0.7971], ["S", "8j", 0.024, 0.1336, 0.8548], ["F", "4i", 0.3363, 0, 0.8603]], "relaxed_in": "r²SCAN+rVV10", "before_relaxation": {"source": "a measured one from the Crystallography Open Database", "space_group": "C2/m", "cell": {"a": 13.846, "b": 12.157, "c": 10.303, "beta": 106.9}, "sites": [["Cu", "2a", 0, 0, 0], ["C", "4i", 0.2194, 0, 0.3433], ["C", "4i", 0.2537, 0, 0.2168], ["C", "4i", 0.3163, 0, 0.9897], ["C", "4i", 0.471, 0, 0.6878], ["C", "8j", 0.068, 0.056, 0.7456], ["C", "8j", 0.0698, 0.4037, 0.3678], ["C", "8j", 0.1085, 0.1137, 0.6528], ["C", "8j", 0.1523, 0.4056, 0.4787], ["C", "8j", 0.1982, 0.4024, 0.9563], ["C", "8j", 0.2304, 0.4035, 0.8407], ["N", "4i", 0.3079, 0, 0.4675], ["N", "8j", 0.1419, 0.1602, 0.5795], ["H", "4i", 0.473, 0, 0.2359], ["H", "8j", 0.0418, 0.3372, 0.3307], ["H", "8j", 0.1788, 0.064, 0.3436], ["H", "8j", 0.181, 0.3398, 0.5172], ["H", "8j", 0.1869, 0.3364, 0.9953], ["H", "8j", 0.2412, 0.3372, 0.802], ["S", "8j", 0.0237, 0.1335, 0.857], ["F", "4i", 0.3467, 0, 0.8757]]}}, "measured": ["Measured at an unlisted temperature: a = 13.846 Å, b = 12.157 Å, c = 10.303 Å and β = 106.90° (Ren et al., Crystal Growth & Design, 2006; COD 4511476). The relaxed volume is 4.4% smaller. In the measured cell, the relaxed fractional coordinates put every atom but H within 0.19 Å of its measured place, and every H within 0.31 Å. A measured place of H is often rough, above all where it was found with X-rays, which hardly see H and put it too near the atom that it is bonded to. One C atom's 2 nearest C in the measured crystal lie at a mean of 1.35 Å, and in the relaxed one the same atoms lie at a mean of 1.38 Å. Either the calculation or the measurement may be at fault, since published coordinates are often much less sure than the cell."], "notes_on_the_results": {"notes": ["DFT reaches this structure both by itself and after a learned potential has taken the relaxation's first steps. No distortion of lower symmetry was looked for, except any that an order of spins or orbitals brings, so the crystal may be unstable against one.", "Another state ties with parallel spins, which are shown by convention.", "The strongest bonds, judged by their lengths, form separate C₁₂H₁₁NF and CuC₈N₄S₄ groups, and the shortest contact between those is N–H at 2.22 Å. Between atoms other than H it is C–F at 2.92 Å.", "The NH₄F in the mixture lies 11 meV per atom below a measured form, which is in space group P6_3mc (COD 2107259).", "The CuS in the mixture lies 8 meV per atom below a measured form, which is in space group P6_3/mmc (COD 9009723).", "The magnetic order is undecided, since the lowest states are too close to rank with confidence. The spins lie 9.1 Å or more apart and hardly couple, so they would be paramagnetic at all but the lowest temperatures.", "The band gap runs from the top of the valence bands at the zone-boundary point k = (0, 0, 0.5) in the majority spin to the bottom of the conduction bands at the zone-boundary point k = (0.5, 0.5, 0) in the other. The least direct gap within one spin lies at a point near k = (0.05, 0.4, 0.47). Here k is in the reciprocal axes of the conventional cell."]}, "run_times": {"relaxation_and_ground_state": ["The learned potential PET-MAD, first guess at the structure, which DFT may not use (67 atoms): 44 s on 4 vCPUs (AMD EPYC).", "r²SCAN+rVV10 single point, 12 runs: from 6 s (67 atoms, 18 k-points, light settings) to 50 s (134 atoms, 8 k-points, spin-polarised, light settings) on 16 vCPUs, summing to 4.0 min.", "r²SCAN+rVV10 relaxation, 5 runs (spin-polarised): from 16 s (67 atoms, 24 k-points, 2 steps) to 2.0 min (67 atoms, 12 k-points, 12 steps) on 16 vCPUs, summing to 5.4 min.", "r²SCAN+rVV10 single point with band energies, 2 runs (67 atoms, 48 k-points, spin-polarised): 49 s (bands at 37 k-points) and 77 s (bands at 49 k-points) on 16 vCPUs.", "Together these used 3.1 vCPU-hours."]}}